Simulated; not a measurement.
{"subject": "Diffusion of B as an interstitial, or on a site beside an interstitial Si atom, at charge +1, along the Σ11 (332)[1-10] symmetric tilt boundary of Si (diamond)", "series": ["Interstitials diffusing along the Σ11 (332)[1-10] symmetric tilt boundary of Si (diamond), in which the moving element or its charge changes", "Diffusion of B as an interstitial, or on a site beside an interstitial Si atom, at charge +1, along grain boundaries of Si (diamond), in which the boundary changes"], "method": "Plane-wave PAW r²SCAN, at a cutoff of 300 eV, with no spin–orbit coupling, zero-point energy, tunnelling or entropy. The periodic cell has 300 sites and one defect, 11.5 Å from its images. Its size is fixed, as are the atoms at its second boundary, 14.5 Å away. The perfect crystal's cell has 216 sites, and meshes that are about as dense. A learned potential proposed the defect's forms and the hops between them, some of several atoms at once, within about 4.5 Å of the boundary. An optimiser of ours then relaxed on r²SCAN's forces the forms that might be lowest, and the forms and saddles of the lowest routes, aiming at 0.03 eV/Å, on 3 k-points and with a Gaussian smearing of 0.01 eV. Those runs had no spin. For some lesser hop it found only a path that stays under the route's top, and no saddle. Hops in which atoms pass from site to site in a ring round the cell were left out. Each relaxed hop was traced from end to end, in steps that move no atom by more than about 0.7 Å, so a short one may have no points but its ends and its top. No frequencies were calculated. Each energy is a single point on 3 k-points, with a search for lower electronic states, extrapolated from a smearing of 0.01 eV. In the hybrids that search is the program's lighter one. The other methods are such single points on r²SCAN's deciding structures, on 3 k-points, scaled to their own volume of Si: HSE06 (300 eV, lengths × 0.999), DD-PBE0 (300 eV, lengths × 1.0024) and PBEsol (300 eV, lengths × 0.9978). Lengths, charges and moments are r²SCAN's. DD-PBE0 is a dielectric-dependent hybrid, whose share of exact exchange, 0.085, is one over r²SCAN's electronic permittivity of the host. The cell's charge is fixed, on a uniform background, with no correction for its images. Levels are means over the k-points, counted from the perfect crystal's valence edge. One with little share near the defect is the host's. The cell's charge bends the bands, and so shifts them by tenths of an eV or more. A route is a chain of hops that carries B on without end, at least partly along the named direction, and its migration barrier is its highest point over that defect's lowest form. A guest and its vacancy or extra atom travel together, within about half the cell's width, so routes on which they part are left out. Each migration barrier counts from the lowest state in its own cell, so where the boundary binds the mover it can have a higher one than the crystal and still carry more.", "known_errors": "In random cases with a gap, a second search, twice as hard and on another potential, changed the easiest direction's value by 0.14 eV on average (10% of the mean value), and by over 0.1 eV in 2 of 12, and the other direction's by 0.05 eV on average (3% of the mean value), and by over 0.1 eV in 1 of 10. In tests, mostly of metals' grain boundaries, a new search in a cell of about twice the area changed the easiest direction's value by 0.15 eV on average (8% of the mean value), and by over 0.1 eV in 7 of 12, and the other direction's by 0.13 eV on average (6% of the mean value), and by over 0.1 eV in 3 of 11. One ordered boundary or interface at 0 K isn't a real one, which is more disordered and has many routes.", "lab_check": "Too few measurements could be compared to pass or fail our migration barriers in semiconductors. The mean error of r²SCAN was 1.39 eV for 5 activation energies of guests in polycrystalline Si, two of them of one guest (51% of their size, with 4 of ours too low). A dopant's measured one includes the cost of forming the defect that carries it, which a migration barrier doesn't. Counted instead from the dopant on its site, as we did only afterwards, As's two values are 30 and 33% too low.", "clean_boundary": {"method": "r²SCAN", "crystal": "diamond", "sigma": 11, "disorientation_deg": 50.48, "energy_J_m2": 0.437, "excess_volume_A": 0.03, "work_of_separation_J_m2": 2.91, "roomiest_hole_radius_A": 2.64, "roomiest_hole_radius_in_the_bulk_A": 2.36, "repeat_in_coincidence_cells": 1, "found_by": "A search of 6,220 trials on interatomic potentials, ranked by the learned PET-MAD, varied the grains' slide, the boundary's number of atoms and its repeat, at the crystal's composition. r²SCAN relaxed the lowest candidates, and this is the lowest of those that ended soundly, or the simplest that ties with it."}, "gap_of_the_perfect_crystal_eV": {"r²SCAN": 0.77, "HSE06": 1.13, "DD-PBE0": 0.99, "PBEsol": 0.47}, "in_the_perfect_crystal": [{"defect": "B as an interstitial, or on a site beside an interstitial Si atom", "searched": {"PET-MAD": {"starts": 104, "forms": 11, "paths": 162}, "r²SCAN": {"forms": 10, "paths": 4, "further_tops_looked_at": 15}}, "forms": [{"form": "A", "B": {"neighbours_A": {"Si": [2.02, 2.1, 2.25, 2.25, 2.25]}, "next_atom_beyond_those_A": 3.75, "Voronoi_volume_A3": 14.6, "from_the_nearest_Si_site_A": 0.05, "Bader_charge_e": -1.56}, "Si_atom_farthest_off_a_site": {"neighbours_A": {"B": [2.02]}, "next_atom_beyond_those_A": 2.51, "Voronoi_volume_A3": 14.7, "from_the_nearest_Si_site_A": 1.97}, "B_to_that_A": 2.02, "host_atoms_well_off_their_sites": 1, "levels": {"r²SCAN": {"highest_filled": {"eV": -0.17, "share_near_the_defect": 0.03}, "lowest_empty": {"eV": 0.86, "share_near_the_defect": 0.22}}, "HSE06": {"highest_filled": {"eV": -0.17, "share_near_the_defect": 0.04}, "lowest_empty": {"eV": 1.21, "share_near_the_defect": 0.22}}}, "over_the_lowest_form_eV": {"r²SCAN": 0.0}}, {"form": "B", "B": {"neighbours_A": {"Si": [1.86, 1.86]}, "next_atom_beyond_those_A": 3.12, "Voronoi_volume_A3": 21.3, "from_the_nearest_Si_site_A": 1.17, "Bader_charge_e": -1.3}, "levels": {"r²SCAN": {"highest_filled": {"eV": -0.17, "share_near_the_defect": 0.03}, "lowest_empty": {"eV": 0.77, "share_near_the_defect": 0.38}}}, "over_the_lowest_form_eV": {"r²SCAN": 0.65}}], "main_hops": [{"hop": 1, "between_forms": ["one that isn't listed", "A"], "atoms_that_move_A": [["Si", 1.64], ["B", 1.04]], "B_at_the_top": {"neighbours_A": {"Si": [1.9, 1.95, 2.08]}, "next_atom_beyond_those_A": 3.05, "Voronoi_volume_A3": 18.2, "Bader_charge_e": -1.8}, "levels": {"r²SCAN": {"highest_filled": {"eV": -0.17, "share_near_the_defect": 0.06}, "lowest_empty": {"eV": 0.41, "share_near_the_defect": 0.51}}}, "top_over_the_lowest_form_eV": {"r²SCAN": 0.67}}, {"hop": 2, "between_forms": ["B", "A"], "atoms_that_move_A": [["Si", 1.29], ["B", 1.13], ["Si", 0.89]], "B_at_the_top": {"neighbours_A": {"Si": [1.86, 1.93]}, "next_atom_beyond_those_A": 2.82, "Voronoi_volume_A3": 20.2, "Bader_charge_e": -1.34}, "levels": {"r²SCAN": {"highest_filled": {"eV": -0.17, "share_near_the_defect": 0.06}, "lowest_empty": {"eV": 0.83, "share_near_the_defect": 0.32}}, "HSE06": {"highest_filled": {"eV": -0.17, "share_near_the_defect": 0.06}, "lowest_empty": {"eV": 1.2, "share_near_the_defect": 0.3}}}, "top_over_its_two_ends_eV": {"r²SCAN": [0.09, 0.74]}, "top_over_the_lowest_form_eV": {"r²SCAN": 0.74}}], "lowest_route_in_any_direction": {"hops_in_a_repeat": 8, "repeat_A": 3.85, "highest_hop": 2, "migration_barrier_eV": {"r²SCAN": 0.74, "HSE06": 0.76, "DD-PBE0": 0.82, "PBEsol": 1.13}}}], "at_the_boundary": [{"defect": "B as an interstitial, or on a site beside an interstitial Si atom", "searched": {"PET-MAD": {"starts": 225, "forms": 109, "paths": 306}, "r²SCAN": {"forms": 46, "paths": 16, "further_tops_looked_at": 62}}, "forms": [{"form": "A", "B": {"height_A": 1.41, "neighbours_A": {"Si": [2.0, 2.05, 2.18, 2.18, 2.21]}, "next_atom_beyond_those_A": 3.52, "Voronoi_volume_A3": 13.0, "from_the_nearest_Si_site_A": 0.13}, "Si_atom_farthest_off_a_site": {"height_A": 0.07, "neighbours_A": {"B": [2.0]}, "next_atom_beyond_those_A": 2.6, "Voronoi_volume_A3": 18.7, "from_the_nearest_Si_site_A": 1.87}, "B_to_that_A": 2.0, "host_atoms_well_off_their_sites": 1, "levels": {"r²SCAN": {"highest_filled": {"eV": -0.21, "share_near_the_defect": 0.01}, "lowest_empty": {"eV": 0.65, "share_near_the_defect": 0.4}}, "HSE06": {"highest_filled": {"eV": -0.21, "share_near_the_defect": 0.01}, "lowest_empty": {"eV": 1.01, "share_near_the_defect": 0.4}}}, "over_the_lowest_form_eV": {"r²SCAN": 0.0}}, {"form": "B", "B": {"height_A": 0.9, "neighbours_A": {"Si": [2.0, 2.02, 2.11, 2.15]}, "next_atom_beyond_those_A": 3.27, "Voronoi_volume_A3": 16.5, "from_the_nearest_Si_site_A": 0.54}, "Si_atom_farthest_off_a_site": {"height_A": 0.23, "neighbours_A": {"B": [2.0]}, "next_atom_beyond_those_A": 2.43, "Voronoi_volume_A3": 19.0, "from_the_nearest_Si_site_A": 1.64}, "B_to_that_A": 2.0, "host_atoms_well_off_their_sites": 1, "levels": {"r²SCAN": {"highest_filled": {"eV": -0.2, "share_near_the_defect": 0.05}, "lowest_empty": {"eV": 0.09, "share_near_the_defect": 0.47}}}, "over_the_lowest_form_eV": {"r²SCAN": 0.47}}, {"form": "C", "B": {"height_A": 0.51, "neighbours_A": {"Si": [1.87, 1.98, 1.98]}, "next_atom_beyond_those_A": 3.17, "Voronoi_volume_A3": 16.4, "from_the_nearest_Si_site_A": 1.11}, "host_atoms_well_off_their_sites": 1, "levels": {"r²SCAN": {"highest_filled": {"eV": -0.21, "share_near_the_defect": 0.0}, "lowest_empty": {"eV": 0.63, "share_near_the_defect": 0.41}}}, "over_the_lowest_form_eV": {"r²SCAN": 0.79}}, {"form": "D", "B": {"height_A": 2.44, "neighbours_A": {"Si": [1.89, 1.97, 2.02]}, "next_atom_beyond_those_A": 3.19, "Voronoi_volume_A3": 18.8, "from_the_nearest_Si_site_A": 1.14}, "host_atoms_well_off_their_sites": 1, "levels": {"r²SCAN": {"highest_filled": {"eV": -0.21, "share_near_the_defect": 0.0}, "lowest_empty": {"eV": 0.47, "share_near_the_defect": 0.44}}}, "over_the_lowest_form_eV": {"r²SCAN": 0.85}}, {"form": "E", "B": {"height_A": 2.16, "neighbours_A": {"Si": [1.88, 1.93, 1.96]}, "next_atom_beyond_those_A": 3.17, "Voronoi_volume_A3": 18.4, "from_the_nearest_Si_site_A": 1.1}, "host_atoms_well_off_their_sites": 1, "levels": {"r²SCAN": {"highest_filled": {"eV": -0.21, "share_near_the_defect": 0.0}, "lowest_empty": {"eV": 0.67, "share_near_the_defect": 0.35}}}, "over_the_lowest_form_eV": {"r²SCAN": 0.94}}], "main_hops": [{"hop": 1, "between_forms": ["B", "C"], "atoms_that_move_A": [["B", 1.9], ["Si", 1.48]], "B_at_the_top": {"height_A": 0.95, "neighbours_A": {"Si": [1.89, 1.9, 2.05, 2.41]}, "next_atom_beyond_those_A": 3.08, "Voronoi_volume_A3": 15.5}, "levels": {"r²SCAN": {"highest_filled": {"eV": -0.22, "share_near_the_defect": 0.01}, "lowest_empty": {"eV": 0.43, "share_near_the_defect": 0.53}}, "HSE06": {"highest_filled": {"eV": -0.22, "share_near_the_defect": 0.01}, "lowest_empty": {"eV": 0.79, "share_near_the_defect": 0.53}}}, "top_over_its_two_ends_eV": {"r²SCAN": [0.6, 0.28]}, "top_over_the_lowest_form_eV": {"r²SCAN": 1.07}}, {"hop": 2, "between_forms": ["D", "E"], "atoms_that_move_A": [["B", 1.39], ["Si", 0.94], ["Si", 0.86]], "B_at_the_top": {"height_A": 1.76, "neighbours_A": {"Si": [1.94, 1.98, 1.99, 2.41]}, "next_atom_beyond_those_A": 3.31, "Voronoi_volume_A3": 17.0, "moment_muB": -0.09}, "levels": {"r²SCAN": {"highest_filled": {"eV": -0.1, "share_near_the_defect": 0.35}, "lowest_empty": {"eV": 0.22, "share_near_the_defect": 0.42}}, "HSE06": {"highest_filled": {"eV": -0.07, "share_near_the_defect": 0.39}, "lowest_empty": {"eV": 0.54, "share_near_the_defect": 0.47}}}, "top_over_its_two_ends_eV": {"r²SCAN": [0.84, 0.74]}, "top_over_the_lowest_form_eV": {"r²SCAN": 1.68}}], "lowest_route_along_[1-10]": {"hops_in_a_repeat": 3, "repeat_A": {"[1-10]": 3.85, "[11-3]": 0.0}, "highest_hop": 1, "migration_barrier_eV": {"r²SCAN": 1.07, "HSE06": 1.19, "DD-PBE0": 1.17, "PBEsol": 1.37}}, "lowest_route_along_[11-3]": {"hops_in_a_repeat": 22, "repeat_A": {"[1-10]": 3.85, "[11-3]": 18.06}, "highest_hop": 2, "migration_barrier_eV": {"r²SCAN": 1.68, "HSE06": 1.93, "DD-PBE0": 1.82, "PBEsol": 1.86}}}], "result": {"in the perfect crystal": {"migration_barrier_eV": {"r²SCAN": 0.74, "HSE06": 0.76, "DD-PBE0": 0.82, "PBEsol": 1.13}}, "along [1-10]": {"migration_barrier_eV": {"r²SCAN": 1.07, "HSE06": 1.19, "DD-PBE0": 1.17, "PBEsol": 1.37}}, "along [11-3]": {"migration_barrier_eV": {"r²SCAN": 1.68, "HSE06": 1.93, "DD-PBE0": 1.82, "PBEsol": 1.86}}, "easiest_direction_less_the_perfect_crystal_eV": {"r²SCAN": 0.34, "HSE06": 0.43, "DD-PBE0": 0.35, "PBEsol": 0.24}, "agreement": "The methods agree on the sign. In r²SCAN, HSE06, DD-PBE0 and PBEsol the migration barrier is higher along the boundary. They span 0.19 eV, or 44% of the largest. A charged cell gives no segregation energy, so this doesn't say whether the boundary carries more or less than the crystal. A barrier can be higher only because the defect is bound.", "log10_rates": {"about": "The common logarithm of (kT/h) exp(−E/kT), per second, with that migration barrier as E. The prefactor is assumed, and entropies and correlation are left out, so it may be off by a few powers of ten. It's for a defect that is already there.", "at_400_C": {"easiest direction": {"r²SCAN": 5.1, "HSE06": 4.2, "DD-PBE0": 4.4, "PBEsol": 2.9, "spread": 2.2}, "perfect crystal": {"r²SCAN": 7.6, "HSE06": 7.5, "DD-PBE0": 7.0, "PBEsol": 4.7, "spread": 2.9}}, "at_1000_C": {"easiest direction": {"r²SCAN": 9.2, "HSE06": 8.7, "DD-PBE0": 8.8, "PBEsol": 8.0, "spread": 1.2}, "perfect crystal": {"r²SCAN": 10.5, "HSE06": 10.4, "DD-PBE0": 10.2, "PBEsol": 9.0, "spread": 1.5}}}}, "structures": {"of": "B as an interstitial, or on a site beside an interstitial Si atom, at the boundary, relaxed in r²SCAN", "cell_A": [[11.549, 0.0, 0.0], [0.0, 18.0565, 0.0], [0.0, 0.0, 29.0763]], "boundary_at_z_A": 14.54, "symbols": "Si Si Si Si Si Si Si Si Si Si Si Si Si Si Si Si Si Si Si Si Si Si Si Si Si Si Si Si Si Si Si Si Si Si Si Si Si Si Si Si Si Si Si Si Si Si Si Si Si Si Si Si Si Si Si Si Si Si Si Si Si Si Si Si Si Si Si Si Si Si Si Si Si Si Si Si Si Si Si Si Si Si Si Si Si Si Si Si Si Si Si Si Si Si Si Si Si Si Si Si Si Si Si Si Si Si Si Si Si Si Si Si Si Si Si Si Si Si Si Si Si Si Si Si Si Si Si Si Si Si Si Si Si Si Si Si Si Si Si Si Si Si Si Si Si Si Si Si Si Si Si Si Si Si Si Si Si Si Si Si Si Si Si Si Si Si Si Si Si Si Si Si Si Si Si Si Si Si Si Si Si Si Si Si Si Si Si Si Si Si Si Si Si Si Si Si Si Si Si Si Si Si Si Si Si Si Si Si Si Si Si Si Si Si Si Si Si Si Si Si Si Si Si Si Si Si Si Si Si Si Si Si Si Si Si Si Si Si Si Si Si Si Si Si Si Si Si Si Si Si Si Si Si Si Si Si Si Si Si Si Si Si Si Si Si Si Si Si Si Si Si Si Si Si Si Si Si Si Si Si Si Si Si Si Si Si Si Si Si Si Si Si Si Si Si Si Si Si Si Si B", "lowest_form_A": [[1.92, 2.12, 0.17], [0.0, 5.42, 0.38], [0.0, 0.84, 0.59], [1.92, 4.23, 1.09], [1.92, 8.54, 1.34], [0.0, 7.3, 1.78], [1.92, 16.33, 27.29], [0.0, 17.57, 27.74], [0.0, 13.26, 27.99], [1.92, 9.87, 28.49], [1.92, 14.45, 28.7], [0.0, 11.14, 28.9], [5.77, 2.12, 0.17], [3.85, 5.42, 0.38], [3.85, 0.84, 0.59], [5.77, 4.23, 1.09], [5.77, 8.54, 1.34], [3.85, 7.3, 1.78], [5.77, 16.33, 27.29], [3.85, 17.57, 27.74], [3.85, 13.26, 27.99], [5.77, 9.87, 28.49], [5.77, 14.45, 28.7], [3.85, 11.14, 28.9], [9.62, 2.12, 0.17], [7.7, 5.42, 0.38], [7.7, 0.84, 0.59], [9.62, 4.23, 1.09], [9.62, 8.54, 1.34], [7.7, 7.3, 1.78], [9.62, 16.33, 27.29], [7.7, 17.57, 27.74], [7.7, 13.26, 27.99], [9.62, 9.87, 28.49], [9.62, 14.45, 28.7], [7.7, 11.14, 28.9], [1.92, 14.84, 2.08], [0.0, 11.52, 2.12], [1.92, 10.37, 2.76], [0.0, 0.18, 2.81], [0.0, 13.71, 2.88], [1.92, 16.94, 3.27], [1.92, 3.62, 3.38], [0.0, 2.33, 3.87], [0.0, 6.8, 4.13], [1.93, 5.57, 4.7], [1.92, 9.96, 5.01], [0.0, 13.31, 5.23], [0.0, 8.73, 5.5], [1.92, 16.58, 5.64], [1.92, 12.11, 5.91], [0.0, 1.91, 6.18], [0.0, 15.38, 6.33], [1.92, 0.66, 6.7], [1.93, 5.13, 7.02], [0.0, 3.87, 7.5], [0.0, 8.35, 7.82], [1.92, 11.69, 8.23], [1.92, 7.1, 8.35], [0.0, 14.97, 8.66], [0.0, 10.48, 8.89], [1.92, 0.26, 9.02], [1.92, 13.76, 9.32], [0.0, 17.12, 9.58], [0.0, 3.45, 9.82], [1.89, 2.19, 10.41], [1.92, 6.68, 10.66], [0.0, 5.38, 11.16], [0.0, 10.12, 11.26], [1.91, 13.37, 11.66], [1.92, 8.83, 11.72], [0.0, 16.82, 11.87], [1.92, 15.57, 12.41], [0.0, 12.23, 12.46], [1.8, 1.54, 12.74], [0.0, 1.73, 14.61], [0.0, 4.76, 13.46], [1.93, 8.15, 13.94], [1.92, 3.53, 14.17], [0.0, 6.88, 14.38], [1.95, 15.92, 14.69], [0.0, 12.61, 14.91], [0.0, 17.21, 14.97], [1.91, 13.81, 15.63], [1.93, 9.49, 15.87], [0.0, 10.73, 16.31], [1.94, 3.21, 16.63], [0.0, 6.52, 16.66], [1.93, 7.66, 17.3], [0.0, 17.87, 17.26], [0.0, 4.33, 17.41], [1.92, 1.09, 17.8], [1.92, 14.42, 17.91], [0.0, 15.72, 18.37], [0.0, 11.24, 18.66], [1.92, 12.46, 19.23], [1.93, 8.08, 19.55], [0.0, 4.73, 19.75], [0.0, 9.3, 20.04], [1.92, 1.46, 20.18], [1.92, 5.93, 20.45], [0.0, 16.14, 20.7], [0.0, 2.67, 20.84], [1.92, 17.38, 21.25], [1.92, 12.9, 21.55], [0.0, 14.17, 22.03], [0.0, 9.69, 22.36], [1.92, 6.34, 22.77], [1.92, 10.94, 22.88], [0.0, 3.08, 23.17], [0.0, 7.55, 23.43], [1.92, 17.76, 23.57], [1.92, 4.28, 23.86], [0.0, 0.93, 24.07], [0.0, 14.6, 24.36], [1.92, 15.83, 24.95], [1.92, 11.36, 25.2], [0.0, 12.66, 25.69], [0.0, 7.92, 25.8], [1.92, 4.68, 26.21], [1.92, 9.21, 26.26], [0.0, 1.34, 26.31], [1.92, 2.49, 26.96], [0.0, 5.81, 27.0], [5.77, 14.84, 2.08], [3.85, 11.51, 2.12], [5.77, 10.37, 2.76], [3.85, 0.18, 2.82], [3.85, 13.7, 2.87], [5.77, 16.94, 3.27], [5.77, 3.62, 3.38], [3.85, 2.33, 3.87], [3.85, 6.79, 4.13], [5.77, 5.56, 4.72], [5.77, 9.96, 5.01], [3.85, 13.3, 5.21], [3.85, 8.73, 5.51], [5.77, 16.58, 5.64], [5.77, 12.11, 5.91], [3.85, 1.9, 6.19], [3.85, 15.36, 6.3], [5.77, 0.66, 6.71], [5.77, 5.12, 7.04], [3.84, 3.85, 7.53], [3.85, 8.35, 7.83], [5.77, 11.7, 8.23], [5.77, 7.1, 8.34], [3.85, 14.95, 8.62], [3.85, 10.48, 8.9], [5.77, 0.27, 9.02], [5.77, 13.76, 9.32], [3.85, 17.1, 9.52], [3.84, 3.42, 9.86], [5.77, 2.2, 10.42], [5.77, 6.68, 10.65], [3.85, 5.38, 11.15], [3.85, 10.12, 11.27], [5.77, 13.36, 11.66], [5.77, 8.83, 11.73], [3.85, 16.68, 11.77], [5.77, 15.54, 12.42], [3.84, 12.24, 12.46], [5.77, 1.7, 12.76], [3.83, 0.45, 13.21], [3.86, 4.74, 13.42], [5.77, 8.12, 13.94], [5.77, 3.57, 14.17], [3.83, 6.85, 14.36], [5.77, 15.9, 14.71], [3.84, 12.62, 14.91], [3.86, 17.19, 15.14], [5.77, 13.8, 15.63], [5.77, 9.49, 15.85], [3.85, 10.73, 16.31], [5.77, 3.2, 16.62], [3.85, 6.52, 16.66], [5.77, 7.67, 17.3], [3.85, 17.86, 17.36], [3.86, 4.34, 17.43], [5.77, 1.09, 17.82], [5.77, 14.41, 17.92], [3.85, 15.71, 18.42], [3.85, 11.24, 18.65], [5.77, 12.46, 19.24], [5.77, 8.08, 19.55], [3.85, 4.74, 19.76], [3.85, 9.31, 20.04], [5.77, 1.46, 20.19], [5.77, 5.93, 20.46], [3.85, 16.13, 20.73], [3.85, 2.67, 20.84], [5.77, 17.38, 21.25], [5.77, 12.9, 21.56], [3.85, 14.16, 22.05], [3.85, 9.69, 22.36], [5.77, 6.34, 22.78], [5.77, 10.94, 22.89], [3.85, 3.08, 23.17], [3.85, 7.55, 23.43], [5.77, 17.76, 23.57], [5.77, 4.28, 23.86], [3.85, 0.93, 24.07], [3.85, 14.6, 24.37], [5.77, 15.82, 24.95], [5.77, 11.36, 25.2], [3.85, 12.65, 25.7], [3.85, 7.92, 25.8], [5.77, 4.68, 26.2], [5.77, 9.21, 26.26], [3.85, 1.34, 26.31], [5.77, 2.48, 26.96], [3.85, 5.81, 27.0], [9.62, 14.84, 2.08], [7.7, 11.51, 2.12], [9.62, 10.37, 2.76], [7.7, 0.18, 2.82], [7.7, 13.7, 2.87], [9.62, 16.94, 3.27], [9.62, 3.62, 3.38], [7.7, 2.33, 3.87], [7.7, 6.79, 4.13], [9.62, 5.57, 4.7], [9.62, 9.96, 5.01], [7.7, 13.3, 5.21], [7.7, 8.73, 5.51], [9.62, 16.58, 5.64], [9.62, 12.11, 5.91], [7.7, 1.9, 6.19], [7.7, 15.36, 6.3], [9.63, 0.66, 6.7], [9.62, 5.13, 7.02], [7.71, 3.86, 7.53], [7.7, 8.35, 7.83], [9.62, 11.69, 8.23], [9.63, 7.1, 8.35], [7.7, 14.95, 8.62], [7.7, 10.48, 8.9], [9.63, 0.26, 9.02], [9.62, 13.76, 9.32], [7.7, 17.1, 9.52], [7.71, 3.42, 9.86], [9.66, 2.19, 10.41], [9.62, 6.68, 10.66], [7.7, 5.38, 11.15], [7.7, 10.12, 11.27], [9.64, 13.37, 11.66], [9.62, 8.83, 11.72], [7.7, 16.68, 11.77], [9.63, 15.57, 12.41], [7.71, 12.24, 12.46], [9.75, 1.54, 12.74], [7.72, 0.45, 13.21], [7.69, 4.74, 13.42], [9.62, 8.15, 13.94], [9.63, 3.53, 14.17], [7.72, 6.85, 14.36], [9.6, 15.92, 14.69], [7.7, 12.62, 14.91], [7.69, 17.19, 15.14], [9.64, 13.81, 15.63], [9.62, 9.49, 15.87], [7.7, 10.73, 16.31], [9.6, 3.21, 16.63], [7.7, 6.52, 16.66], [9.62, 7.66, 17.3], [7.7, 17.86, 17.36], [7.68, 4.34, 17.43], [9.62, 1.09, 17.8], [9.62, 14.42, 17.91], [7.7, 15.71, 18.42], [7.7, 11.24, 18.65], [9.62, 12.46, 19.23], [9.62, 8.08, 19.55], [7.7, 4.74, 19.76], [7.7, 9.31, 20.04], [9.63, 1.46, 20.18], [9.62, 5.93, 20.45], [7.7, 16.13, 20.73], [7.7, 2.67, 20.84], [9.62, 17.38, 21.25], [9.62, 12.9, 21.55], [7.7, 14.16, 22.05], [7.7, 9.69, 22.36], [9.62, 6.34, 22.77], [9.62, 10.94, 22.88], [7.7, 3.08, 23.17], [7.7, 7.55, 23.43], [9.62, 17.76, 23.57], [9.62, 4.28, 23.86], [7.7, 0.93, 24.07], [7.7, 14.6, 24.37], [9.62, 15.83, 24.95], [9.62, 11.36, 25.2], [7.7, 12.65, 25.7], [7.7, 7.92, 25.8], [9.62, 4.68, 26.21], [9.62, 9.21, 26.26], [7.7, 1.34, 26.31], [9.62, 2.49, 26.96], [7.7, 5.81, 27.0], [0.0, 18.43, 13.13]], "top_of_the_easiest_route_A": [[1.92, 2.12, 0.17], [0.0, 5.42, 0.38], [0.0, 0.84, 0.59], [1.92, 4.23, 1.09], [1.92, 8.54, 1.34], [0.0, 7.3, 1.78], [1.92, 16.33, 27.29], [0.0, 17.57, 27.74], [0.0, 13.26, 27.99], [1.92, 9.87, 28.49], [1.92, 14.45, 28.7], [0.0, 11.14, 28.9], [5.77, 2.12, 0.17], [3.85, 5.42, 0.38], [3.85, 0.84, 0.59], [5.77, 4.23, 1.09], [5.77, 8.54, 1.34], [3.85, 7.3, 1.78], [5.77, 16.33, 27.29], [3.85, 17.57, 27.74], [3.85, 13.26, 27.99], [5.77, 9.87, 28.49], [5.77, 14.45, 28.7], [3.85, 11.14, 28.9], [9.62, 2.12, 0.17], [7.7, 5.42, 0.38], [7.7, 0.84, 0.59], [9.62, 4.23, 1.09], [9.62, 8.54, 1.34], [7.7, 7.3, 1.78], [9.62, 16.33, 27.29], [7.7, 17.57, 27.74], [7.7, 13.26, 27.99], [9.62, 9.87, 28.49], [9.62, 14.45, 28.7], [7.7, 11.14, 28.9], [1.93, 14.84, 2.07], [0.01, 11.53, 2.11], [1.93, 10.38, 2.76], [0.01, 0.18, 2.81], [0.01, 13.72, 2.87], [1.94, 16.94, 3.26], [1.94, 3.62, 3.38], [0.01, 2.33, 3.87], [0.01, 6.8, 4.12], [1.94, 5.57, 4.69], [1.94, 9.97, 5.0], [0.02, 13.32, 5.22], [0.01, 8.74, 5.49], [1.94, 16.57, 5.63], [1.94, 12.12, 5.91], [0.02, 1.91, 6.18], [0.02, 15.38, 6.31], [1.96, 0.66, 6.67], [1.95, 5.14, 7.0], [0.03, 3.88, 7.5], [0.01, 8.36, 7.81], [1.94, 11.7, 8.23], [1.93, 7.12, 8.31], [0.03, 14.98, 8.64], [0.01, 10.49, 8.89], [1.97, 0.27, 8.98], [1.94, 13.76, 9.32], [0.04, 17.13, 9.54], [0.03, 3.44, 9.82], [1.98, 2.23, 10.3], [1.94, 6.71, 10.62], [0.06, 5.35, 11.19], [0.01, 10.12, 11.26], [1.93, 13.36, 11.66], [1.94, 8.84, 11.72], [0.09, 16.81, 11.81], [1.95, 15.54, 12.43], [0.02, 12.22, 12.46], [2.21, 1.8, 12.62], [0.17, 0.62, 13.28], [-0.11, 4.72, 13.5], [1.89, 8.15, 13.94], [1.61, 3.47, 14.63], [-0.02, 6.84, 14.4], [1.94, 15.9, 14.72], [-0.0, 12.6, 14.92], [0.05, 17.23, 15.15], [1.92, 13.79, 15.64], [1.9, 9.47, 15.87], [-0.03, 10.71, 16.31], [1.75, 3.12, 16.95], [-0.03, 6.5, 16.69], [1.9, 7.64, 17.3], [-0.04, 17.82, 17.4], [-0.15, 4.34, 17.54], [1.88, 0.99, 17.96], [1.9, 14.39, 17.93], [-0.03, 15.68, 18.44], [-0.03, 11.22, 18.66], [1.9, 12.44, 19.24], [1.9, 8.06, 19.55], [-0.09, 4.74, 19.85], [-0.03, 9.28, 20.04], [1.9, 1.42, 20.29], [1.87, 5.92, 20.48], [-0.02, 16.11, 20.75], [-0.04, 2.66, 20.89], [1.9, 17.34, 21.31], [1.9, 12.88, 21.56], [-0.02, 14.14, 22.06], [-0.02, 9.67, 22.36], [1.9, 6.34, 22.79], [1.9, 10.92, 22.89], [-0.02, 3.07, 23.2], [-0.03, 7.54, 23.44], [1.91, 17.74, 23.61], [1.9, 4.27, 23.88], [-0.02, 0.92, 24.08], [-0.02, 14.58, 24.38], [1.91, 15.8, 24.96], [1.91, 11.35, 25.2], [-0.02, 12.64, 25.7], [-0.02, 7.92, 25.81], [1.91, 4.68, 26.22], [1.91, 9.2, 26.27], [-0.01, 1.35, 26.32], [1.92, 2.48, 26.96], [-0.01, 5.81, 27.0], [5.78, 14.84, 2.08], [3.86, 11.52, 2.12], [5.78, 10.38, 2.76], [3.86, 0.17, 2.81], [3.86, 13.71, 2.87], [5.79, 16.94, 3.27], [5.79, 3.62, 3.37], [3.87, 2.33, 3.85], [3.86, 6.8, 4.12], [5.8, 5.58, 4.68], [5.79, 9.96, 5.0], [3.86, 13.3, 5.21], [3.86, 8.75, 5.49], [5.79, 16.58, 5.64], [5.79, 12.11, 5.91], [3.88, 1.9, 6.16], [3.87, 15.36, 6.29], [5.8, 0.66, 6.7], [5.82, 5.15, 6.99], [3.89, 3.88, 7.45], [3.87, 8.37, 7.81], [5.8, 11.7, 8.23], [5.84, 7.16, 8.24], [3.87, 14.95, 8.61], [3.86, 10.5, 8.89], [5.8, 0.27, 9.02], [5.8, 13.76, 9.32], [3.88, 17.09, 9.51], [3.91, 3.45, 9.75], [5.81, 2.21, 10.39], [5.89, 6.79, 10.54], [3.97, 5.52, 10.85], [3.86, 10.14, 11.26], [5.81, 13.34, 11.66], [5.8, 8.87, 11.71], [3.89, 16.62, 11.75], [5.83, 15.53, 12.42], [3.87, 12.24, 12.46], [5.85, 1.63, 12.72], [3.97, 0.37, 13.18], [3.88, 4.99, 13.05], [5.75, 8.18, 13.93], [5.52, 3.43, 14.19], [3.83, 6.88, 14.35], [5.8, 15.9, 14.72], [3.85, 12.61, 14.92], [3.87, 17.17, 15.15], [5.78, 13.79, 15.64], [5.75, 9.49, 15.88], [3.82, 10.72, 16.32], [5.68, 3.16, 16.65], [3.8, 6.46, 16.64], [5.72, 7.63, 17.29], [3.83, 17.83, 17.38], [3.76, 4.29, 17.45], [5.74, 1.06, 17.85], [5.76, 14.39, 17.93], [3.83, 15.68, 18.43], [3.82, 11.22, 18.67], [5.75, 12.45, 19.24], [5.73, 8.05, 19.54], [3.8, 4.72, 19.79], [3.82, 9.29, 20.05], [5.75, 1.44, 20.21], [5.72, 5.92, 20.47], [3.83, 16.11, 20.74], [3.82, 2.66, 20.88], [5.75, 17.36, 21.27], [5.75, 12.88, 21.56], [3.83, 14.14, 22.06], [3.83, 9.68, 22.37], [5.74, 6.33, 22.79], [5.75, 10.93, 22.89], [3.83, 3.08, 23.19], [3.82, 7.54, 23.44], [5.76, 17.75, 23.58], [5.76, 4.27, 23.88], [3.84, 0.92, 24.08], [3.84, 14.58, 24.38], [5.76, 15.81, 24.95], [5.76, 11.35, 25.2], [3.84, 12.64, 25.7], [3.84, 7.92, 25.81], [5.76, 4.68, 26.22], [5.76, 9.2, 26.27], [3.84, 1.35, 26.32], [5.77, 2.49, 26.96], [3.84, 5.81, 27.0], [9.63, 14.84, 2.08], [7.7, 11.52, 2.12], [9.64, 10.39, 2.74], [7.71, 0.18, 2.81], [7.71, 13.71, 2.87], [9.64, 16.95, 3.27], [9.64, 3.62, 3.38], [7.71, 2.33, 3.87], [7.72, 6.8, 4.12], [9.64, 5.57, 4.7], [9.65, 9.98, 4.99], [7.72, 13.31, 5.21], [7.74, 8.76, 5.47], [9.64, 16.58, 5.64], [9.64, 12.12, 5.91], [7.72, 1.91, 6.18], [7.72, 15.37, 6.3], [9.65, 0.66, 6.71], [9.65, 5.14, 7.01], [7.73, 3.87, 7.5], [7.76, 8.38, 7.78], [9.65, 11.72, 8.24], [9.65, 7.09, 8.35], [7.72, 14.96, 8.62], [7.73, 10.5, 8.89], [9.65, 0.28, 9.03], [9.65, 13.78, 9.33], [7.73, 17.11, 9.53], [7.73, 3.44, 9.82], [9.66, 2.22, 10.42], [9.66, 6.65, 10.68], [7.7, 5.38, 11.14], [7.74, 10.14, 11.27], [9.67, 13.41, 11.67], [9.64, 8.81, 11.73], [7.75, 16.68, 11.77], [9.71, 15.62, 12.42], [7.75, 12.25, 12.46], [9.7, 1.72, 12.77], [7.8, 0.45, 13.21], [7.5, 4.74, 13.43], [9.59, 8.1, 13.95], [9.46, 3.58, 14.19], [7.63, 6.85, 14.36], [9.67, 15.95, 14.72], [7.71, 12.62, 14.92], [7.72, 17.19, 15.14], [9.64, 13.81, 15.63], [9.59, 9.46, 15.87], [7.68, 10.72, 16.31], [9.53, 3.18, 16.65], [7.66, 6.5, 16.66], [9.58, 7.64, 17.31], [7.67, 17.84, 17.37], [7.61, 4.31, 17.43], [9.59, 1.07, 17.84], [9.6, 14.39, 17.93], [7.68, 15.69, 18.42], [7.67, 11.22, 18.66], [9.6, 12.44, 19.24], [9.59, 8.06, 19.56], [7.64, 4.72, 19.77], [7.66, 9.28, 20.04], [9.59, 1.44, 20.21], [9.54, 5.93, 20.5], [7.68, 16.11, 20.74], [7.67, 2.66, 20.86], [9.6, 17.36, 21.27], [9.6, 12.88, 21.56], [7.68, 14.15, 22.06], [7.67, 9.67, 22.37], [9.58, 6.34, 22.81], [9.6, 10.92, 22.88], [7.68, 3.08, 23.18], [7.66, 7.55, 23.46], [9.61, 17.75, 23.58], [9.6, 4.27, 23.88], [7.68, 0.92, 24.08], [7.69, 14.59, 24.38], [9.61, 15.81, 24.95], [9.61, 11.35, 25.2], [7.69, 12.64, 25.7], [7.68, 7.92, 25.82], [9.61, 4.68, 26.22], [9.61, 9.2, 26.26], [7.69, 1.34, 26.32], [9.62, 2.49, 26.96], [7.69, 5.81, 27.01], [3.18, 3.32, 13.59]]}, "run_times": ["search for forms and paths on the learned potential PET-MAD (301 atoms): 8,746 s on 16 vCPUs (AMD EPYC 9755).", "r²SCAN relaxations of forms, paths and saddles in the DFT code, 68 runs (301 atoms): 17 to 198 s each on one H100.", "search for forms and paths on the learned potential PET-MAD, 20 runs (217 to 301 atoms): 5 to 9,249 s each on 8 vCPUs (AMD EPYC, AMD EPYC 9755, Intel Xeon).", "r²SCAN single point, with a search for lower electronic states, in the DFT code, 8 runs (300 to 301 atoms): 17 to 41 s each on one H100.", "HSE06 stresses of the perfect crystal, for its lattice, in the DFT code (2 atoms): 7 s on 16 vCPUs (AMD EPYC).", "HSE06 single point, with a search for lower electronic states, in the DFT code, 7 runs (216 to 301 atoms): 24 to 75 s each on one H100.", "r²SCAN electronic permittivity of the perfect crystal (2 atoms): 3 s on 16 vCPUs (AMD EPYC).", "DD-PBE0 stresses of the perfect crystal, for its lattice, in the DFT code (2 atoms): 12 s on 16 vCPUs (AMD EPYC).", "DD-PBE0 single point, with a search for lower electronic states, in the DFT code, 6 runs (217 to 301 atoms): 27 to 57 s each on one H100.", "PBEsol stresses of the perfect crystal, for its lattice, in the DFT code (2 atoms): 3 s on 16 vCPUs (AMD EPYC).", "PBEsol single point, with a search for lower electronic states, in the DFT code, 4 runs (300 to 301 atoms): 13 to 15 s each on one H100.", "r²SCAN band edges of the perfect crystal (2 atoms): 3 s on 16 vCPUs (AMD EPYC).", "HSE06 band edges of the perfect crystal (2 atoms): 5 s on 16 vCPUs (AMD EPYC).", "DD-PBE0 band edges of the perfect crystal (2 atoms): 5 s on 16 vCPUs (AMD EPYC).", "PBEsol band edges of the perfect crystal (2 atoms): 3 s on 16 vCPUs (AMD EPYC).", "r²SCAN relaxations of forms, paths and saddles in the DFT code, 28 runs (217 atoms): 91 to 1,966 s each on 8 vCPUs (AMD EPYC, AMD EPYC 9755, Intel Xeon).", "r²SCAN single point, with a search for lower electronic states, in the DFT code, 5 runs (216 to 217 atoms): 214 to 431 s each on 8 vCPUs (AMD EPYC, AMD EPYC 9755).", "PBEsol single point, with a search for lower electronic states, in the DFT code, 3 runs (216 to 217 atoms): 182 to 308 s each on 8 vCPUs (AMD EPYC, AMD EPYC 9755).", "DD-PBE0 single point, with a search for lower electronic states, in the DFT code (216 atoms): 28 s on one H200."]}